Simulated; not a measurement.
{"molecule": "CClI3", "what": "The cross section and rate for the ionisation of chlorotriiodomethane by electrons, with its polarisability, in the gas", "formula": "CClI3", "about": "Each species is calculated as one molecule in vacuum, in its lowest form found. Molecules are chosen to fill series, and some have never been made.", "series": ["The ions of MClI3, in the gas", "The ions of CI3X, in the gas", "The ions of CClX3, in the gas", "The ions of CCl₄₋ₙIₙ, in the gas", "The ions of CClIₙ, in the gas"], "method": {"structure": "The lowest form found of the neutral, a singlet, from starts that the learned potential OrbMol-v2 proposed. It was relaxed in ωB97X-D3(BJ), in PySCF.", "cross_section": "The binary-encounter-Bethe (BEB) model of Kim and Rudd (Phys. Rev. A 50, 3954), a formula with no fitted constant, on the binding and kinetic energies of Hartree–Fock orbitals from PySCF 2.15.1. Those are in def2-TZVP. The level with the largest share (91%) of the orbital that ωB97X-D3(BJ)'s ion lacks is moved to ωB97M-V's vertical ionisation energy, as is any that lies above that, and the others keep Hartree–Fock's energies, which are often too deep. The rates depend strongly on those levels, so they're rougher than the peak. It's the total over all the ions that a collision gives, but leaves out excitation followed by autoionisation. Orbitals of like energies are listed together. Atoms beyond Ne have that basis uncontracted, and SBKJC core potentials, after Huo and Kim (Chem. Phys. Lett. 319, 576). Ionisation from those cores is left out.", "on_G₀W₀'s_levels": "The same sum, on ωB97X-D3(BJ)'s orbitals in that basis, with their binding energies from PySCF's G₀W₀ (density-fitted, by analytic continuation), and with no level moved. Each estimates a band of the photoelectron spectrum, without spin–orbit coupling, though beyond about 20 eV a real band often breaks up into satellites. Levels that DFT puts deeper than 40 eV only keep DFT's energies, and are marked so. A level's make-up is Löwdin's, in the free atoms' orbitals.", "dipole_and_polarisability": "ωB97M-V without its VV10 term, in PySCF, with all electrons in x2c-TZVPPall and diffuse functions. The polarisability is the electronic part alone, from the dipole in small static fields."}, "checks_against_measurements": ["On 13 measured peak cross sections of main-group molecules (etchants, CO2 and halides of Si, Ga, Ge and Sn), BEB on Hartree–Fock's levels is off by a mean of 1.54 Å² (20.6%), and it misses the limits that were set beforehand (20% in values, 50% in their differences, and 85% of those with the right sign). Its mean signed error is -9.8%, and its largest is 3.71 Å². Its differences between related molecules are 38% off, and 10 of the 11 that are clearly not zero have the right sign. On those 13, BEB on G₀W₀'s levels is off by 22.7%, and misses the limits too. On 7 more (alcohols, oxides of nitrogen and C2H2), which are too few to judge, the two are off by 12.5% and 20.6%, or 16.1% and 19.5% with a rough value for SiMe4.", "The rates, and the cross sections away from the peak, aren't checked.", "On 240 measured photoelectron bands up to 20 eV, of 50 small closed-shell molecules with no metal (matched in order), G₀W₀ is off by a mean of 0.24 eV (1.6%) and at most 1.0 eV, which passes the limit of 3% that was set beforehand. On 58 measured first bands of closed shells, many with heavy atoms, G₀W₀ is off by a mean of 0.15 eV (1.3%) and at most 0.5 eV, which passes the limit of 3% that was set beforehand. Radicals' aren't checked.", "On 16 measured polarisabilities (of hydrides, halides, three metallocenes and OsO4), ωB97M-V is off by a mean of 0.31 Å³ (3.6%), which passes the limit of 6% that was set beforehand, as do its trends. It had no case like this one, so this counts as unchecked."], "vertical_ionisation_energy_eV": {"ωB97M-V": 9.2, "PBE0-D3(BJ)": 8.82, "r²SCAN-D4": 8.65, "B2GP-PLYP-D3(BJ)": 8.95, "CCSD(T)": 9.1}, "Hartree–Fock_orbitals_[binding_eV,kinetic_eV,electrons]": [[9.8, 15.1, 2, "moved to the ionisation energy"], [10.1, 15.2, 4], [10.9, 16.7, 4], [11.1, 14.6, 2], [12.6, 20.4, 4], [15.6, 20.1, 4], [16.1, 24.0, 2], [20.7, 24.6, 2], [24.9, 11.7, 4], [27.6, 17.2, 2], [32.4, 18.9, 2], [311.1, 436.5, 2]], "BEB_cross_section_Å²": {"10 eV": 0.192, "12 eV": 1.86, "15 eV": 5.27, "20 eV": 10.2, "30 eV": 16.0, "50 eV": 19.6, "70 eV": 19.6, "100 eV": 18.1, "200 eV": 13.4, "500 eV": 7.41, "1000 eV": 4.39}, "its_peak": {"eV": 58, "Å²": 19.8}, "BEB_rate_coefficient_for_Maxwellian_electrons_m³_per_s": {"kT = 2 eV": {"value": 9e-16, "with_the_methods'_highest_and_lowest_ionisation_energies": [9e-16, 1e-15]}, "kT = 3 eV": {"value": 6.6e-15, "with_the_methods'_highest_and_lowest_ionisation_energies": [6.6e-15, 7.2e-15]}, "kT = 5 eV": {"value": 3.8e-14, "with_the_methods'_highest_and_lowest_ionisation_energies": [3.8e-14, 4e-14]}, "kT = 10 eV": {"value": 1.7e-13, "with_the_methods'_highest_and_lowest_ionisation_energies": [1.7e-13, 1.7e-13]}}, "on_G₀W₀'s_levels": {"G₀W₀_levels_[binding_eV,kinetic_eV,electrons,make-up]": [[9.4, 15.3, 2, "100% I 5p"], [9.7, 15.7, 4, "95% I 5p"], [10.4, 17.5, 4, "80% I 5p"], [10.6, 14.9, 2, "92% I 5p"], [11.8, 19.8, 4, "52% Cl 3p, 42% I 5p"], [14.5, 20.4, 4, "32% I 5p, 32% C 2p"], [15.0, 24.4, 2, "33% Cl 3p, 30% C 2p"], [18.7, 26.2, 2, "39% I 5s, 20% C 2s"], [21.8, 11.9, 4, "81% I 5s"], [23.6, 16.3, 2, "43% I 5s, 26% Cl 3s"], [27.3, 19.5, 2, "50% Cl 3s, 27% C 2s"], [284.9, 436.0, 2, "100% C 1s", "DFT's"]], "BEB_cross_section_Å²": {"10 eV": 0.277, "12 eV": 2.37, "15 eV": 6.21, "20 eV": 11.7, "30 eV": 18.0, "50 eV": 21.7, "70 eV": 21.5, "100 eV": 19.8, "200 eV": 14.5, "500 eV": 7.98, "1000 eV": 4.71}, "its_peak": {"eV": 57, "Å²": 21.8}, "BEB_rate_coefficient_for_Maxwellian_electrons_m³_per_s": {"kT = 2 eV": 1.1e-15, "kT = 3 eV": 7.9e-15, "kT = 5 eV": 4.4e-14, "kT = 10 eV": 1.9e-13}, "agreement": "Its first level, at 9.36 eV, is 1% below ωB97M-V's vertical ionisation energy without its spin–orbit shift. Its peak is 10% above that on Hartree–Fock's levels, and its rate at kT = 3 eV is 19% above theirs."}, "in_ωB97M-V": {"dipole_moment_D": 0.44, "mean_polarisability_Å³": 19.0}, "atoms_in_ωB97X-D3(BJ)_Å": "C 0.000 0.000 0.000; Cl 1.274 -0.973 -0.717; I 0.652 2.012 0.179; I -0.477 -0.756 1.926; I -1.727 -0.072 -1.233", "run_times": ["ωB97X-D3(BJ) relaxations of a neutral species, with its vibrations, and its single points in four functionals and with spin–orbit coupling, and its ions at that structure, its Hartree–Fock orbitals and its dipole in small fields, in PySCF (5 atoms): 613 s on 8 vCPUs (AMD EPYC).", "ωB97X-D3(BJ) single points of a neutral and its cation, with the neutral's Hartree–Fock orbitals and G0W0 levels, in PySCF (5 atoms): 83 s on 8 vCPUs (Intel Xeon)."]}